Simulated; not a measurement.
{"formula": "AcAlPuO6", "space_group": "P312", "property": "refractive index and optical absorption", "method": {"name": "r²SCAN by independent particles, moved to HSE06's gap, without excitons, local fields, phonons or spin–orbit coupling", "program": "dft", "known_error": "In our test on PbTe, whose gap spin–orbit coupling nearly closes, this method falsely made it a solar cell of 28% efficiency."}, "notes": ["Spin–orbit coupling, which is left out, splits a partly filled f shell, and may change the gap and this spectrum markedly.", "The onsets share the error of HSE06's gap. We have no test on such magnets, and in our tests on four magnetic dioxides of actinides HSE06 missed the measured gap by 0.3 eV on average.", "Coordinates of k are in the reciprocal axes of the conventional cell.", "The remaining notes are on the crystal's structure and ground state.", "A partly filled 5f shell has several states in r²SCAN, and a calculation can end in one that is up to 0.1 eV per atom above the lowest, with another gap and another ranking of the magnetic orders.", "r²SCAN puts the filled 5f levels of plutonium too high and the empty ones too low, so the real gap may be much wider than r²SCAN's, as it was by 1.5 to 2 eV in our tests of three dioxides.", "The ground state's two gaps alone don't show whether spin–orbit coupling has inverted the bands.", "With spin–orbit coupling a gap in r²SCAN is usually too narrow, unless the bands are inverted, so it needn't be nearer the real one than the gap without.", "r²SCAN can choose the wrong magnetic order, or give one to a crystal that really has none."], "caution": "Some of these results are doubtful; see the notes after them.", "structure": {"cell": {"a": 5.264, "c": 5.423}, "sites": [["Al", "1a", 0, 0, 0], ["Ac", "1d", "1/3", "2/3", 0.5], ["Pu", "1e", "2/3", "1/3", 0], ["O", "6l", 0.3146, 0.0292, 0.203]], "relaxed_in": "r²SCAN", "starting_structure": "a calculated one from the Alexandria database"}, "values": {"refractive_index_at_long_wavelengths": 2.05, "electronic_permittivity": 4.2, "refractive_index_at_589_nm": 2.13, "refractive_index_at_589_nm_by_polarisation": {"across c": 2.2, "along c": 1.98}, "birefringence_at_long_wavelengths": 0.168, "birefringence_at_589_nm": 0.217, "abbe_number": 14, "onset_of_direct_absorption_at_1_per_μm_eV": 2.83, "onset_above_band_gap_eV": 0.17, "onset_of_direct_absorption_at_10_per_μm_eV": 3.48, "direct_absorption_at_589_nm_per_μm": 0, "efficiency_of_an_ideal_solar_cell_0.5_μm_thick_by_direct_absorption_percent": 5.1}, "ground_state": {"method": "r²SCAN", "program": "dft", "energy_above_hull_meV_per_atom": 86, "magnetic_order": "ferromagnetic", "kind_of_order_is_decided_in_this_method": false}, "notes_on_the_results": {"notes": ["Spin–orbit coupling takes much of r²SCAN's gap, so this spectrum, which lacks it, may be far from the real one.", "Every transition is moved up by 1.98 eV, which makes the least direct gap 2.79 eV, as in HSE06. The band gap in HSE06 is 2.66 eV, and without phonons nothing is absorbed between the two.", "The transition across r²SCAN's least direct gap, at a point near k = (0.66, −0.33, 0.17), is weak: its Kane energy 2|p|²/m is 0.01 eV, as a mean over polarisations (0.02 across c and 0.00 along c). No transition at that point up to 3.0 eV higher has a mean Kane energy of 1 eV.", "Some polarisation reaches 1 per μm at 2.81 eV, and at 2.91 eV all of them do, a spread of 0.10 eV. By axis, it is first reached at 2.81 eV across c and 2.91 eV along c.", "Up to 10 eV, the mean ε₂, smoothed by 0.1 eV, has 6 peaks, of which the lowest in energy and the most prominent are 0.75 at 3.0 eV, 1.2 at 3.7 eV, 3.8 at 5.7 eV and 4.3 at 6.7 eV.", "Sunlight (AM1.5G) offers 4.4 mA/cm² above the band gap of 2.66 eV, of which a film 500 nm thick on a mirror, with no reflection at its front, absorbs 2.4 by direct transitions. With only the radiative loss of a perfect absorber with that gap, a film's efficiency would be 5.1%. That is as uncertain as the absorption near the edge.", "The shift exceeds the gap that it corrects, so the strength of the absorption near the edge is uncertain. Where that absorption is strong, the index is uncertain too, even at long wavelengths. In a magnet one shift for all transitions is crude, and those within an ion's own shell, which colour many such crystals, are missing. With Pu, spin–orbit coupling could lower the edge by anything from almost nothing to about 1.2 eV, and no value from this spectrum is corrected for that. If p, d or f levels of Pu form a band edge, spin–orbit coupling mixes them, which can brighten a weak or forbidden transition, though not one that parity forbids, and can shrink the spread between polarisations. r²SCAN misplaces the f levels of Pu, so the transitions from or to them are unreliable.", "The remaining notes are on the crystal's structure and ground state.", "The ground state's moments on plutonium are the spins alone, without the orbital moments that spin–orbit coupling brings. The real moments on plutonium, and their order, may be quite different, or they may vanish.", "The magnetic order is undecided, since the lowest states are too close to rank with confidence.", "The gap depends on the order: in r²SCAN and on the same k-points, another state, with opposed spins and no net moment, has a gap that is 0.09 eV wider."]}, "run_times": {"this_property": ["HSE06 single point with band energies, 2 runs (9 atoms, 4×4×4 k-mesh, bands at 4 k-points, spin-polarised): 3.6 to 5.6 min each on 16 vCPUs (Intel Xeon).", "PBEsol+U single point, 2 runs (9 atoms, 3×3×3 k-mesh, spin-polarised): 8 to 10 s each on 4 vCPUs (Intel Xeon).", "PBEsol+U search for the lowest filling of the orbitals (9 atoms, 3×3×3 k-mesh, spin-polarised, light settings): 90 s on 4 vCPUs (Intel Xeon).", "r²SCAN single point with independent-particle optics, 2 runs (9 atoms, 392 k-points, spin-polarised): 97 s (1 k-point for the optics, 37 empty bands) and 19 min (53 empty bands, k·p interpolation between the k-points) on 4 vCPUs (Intel Xeon).", "Together these used 3.9 vCPU-hours."]}}